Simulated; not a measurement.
{"formula": "Sc2O3", "space_group": "Ia-3", "property": "a dopant's or impurity's charge states, levels and formation energy", "of": {"defect": "interstitial H"}, "series": ["Guests between the atoms in Sc2O3 (Ia-3)", "H between the atoms in different crystals"], "results": {"r²SCAN": {"method": {"name": "r²SCAN supercell at one k-point, searched from several starting structures in PBEsol, corrected for its size, and set against HSE06's band edges, with the energies of the states that are stable or nearly so from a larger supercell of 160 atoms", "program": "VASP 6.6.1 for the supercells and the alignment of the band edges, and our DFT code for the host's permittivities, gap in HSE06 and competing phases, with our own scripts for the search, the relaxations and the size correction", "known_error": "As it's run here, 10 levels of interstitial hydrogen were 0.07 eV from measured ones on average, or 25% of their mean depth, and mostly too deep. The tests of the method as it's run here weren't blind: the calculation, and our rules for which values count, were refined after results on those cases had been seen, though nothing was fitted to them. With earlier builds and no larger supercell, a blind test passed our mark on hydrogen in eight semiconductors, whose depths were 0.07 eV from measured ones on average (17% of the mean depth). In wide gaps hydrogen came out deep where a shallow state is also seen. Formation energies were checked only for 8 interstitial 3d metals in Si, and were 0.43 eV (16%) from measured ones on average, and mostly too low.", "formation_energies": "They are VASP's, all lowered by 0.05 eV, which is our DFT code's difference from it on single points at a charge of +1, each with its own elements. That is because VASP's PAW files here are lighter."}, "values": {"host_band_gap_in_HSE06_eV": 5.69, "stable_charges": [1, -1], "transition_levels": [{"charges": "+1/-1", "above_valence_band_eV": 3.62, "below_conduction_band_eV": 2.07}], "formation_energy_with_fermi_level_at_valence_band_top_eV": {"+1": -1.9, "-1": 5.35}, "formation_energy_with_fermi_level_in_mid_gap_eV": 0.95, "growth_for_these_energies": {"favours_the_defect": "most", "chemical_potentials_from_elements_at_0_K_eV": {"H": -0.71}, "in_equilibrium_with": ["H₂ gas at 1000 K and 1 bar"]}}, "bader_charges": {"method": "Bader's partition of r²SCAN's density in our DFT code, on VASP's structures and spins, in units of e. They are usually much smaller than formal charges.", "by_the_cell's_charge": {"+1": {"guest": 0.6, "nearest_neighbours": [{"element": "O", "count": 1, "mean_charge": -1.39, "in_the_perfect_crystal": -1.4}]}, "−1": {"guest": -0.61, "nearest_neighbours": [{"element": "Sc", "count": 4, "mean_charge": 2.07, "in_the_perfect_crystal": 2.1}, {"element": "O", "count": 6, "mean_charge": -1.38, "in_the_perfect_crystal": -1.4}]}}}, "second_code": {"method": "Our DFT code repeated the stable states in r²SCAN as single points on VASP's structures and spins, with its own PAW files and its own energies of the elements. It then searched each for a lower electronic state, with the spin free and the atoms held. The structures, the band edges, any change in a larger supercell and any hydrogen-like estimate are taken from the first calculation, so those aren't checked.", "levels_above_valence_band": {"(+1/−1)": {"VASP_eV": 3.62, "dft_eV": 3.64, "difference_as_percent_of_the_gap": 0.3}}, "formation_energy_from_the_elements_in_mid_gap": {"VASP_eV": 0.29, "dft_eV": 0.24, "difference_as_percent": -17.5}, "search_by_charge": {"+1": "It found no state more than 0.05 eV lower.", "−1": "It found no state more than 0.05 eV lower."}}}, "HSE06": {"method": {"name": "HSE06 supercell at one k-point, with the atoms relaxed from where r²SCAN left them after a search in PBEsol, and corrected for its size, with r²SCAN's changes of energy in a larger supercell of 160 atoms", "program": "Our DFT code, after the semilocal runs in VASP 6.6.1, with our own scripts for the search, the relaxations and the size correction", "known_error": "As it's run here, 10 levels of interstitial hydrogen were 0.06 eV from measured ones on average, or 23% of their mean depth. The tests of the method as it's run here weren't blind: the calculation, and our rules for which values count, were refined after results on those cases had been seen, though nothing was fitted to them. With an earlier build of VASP, no larger supercell and the atoms held, a blind test passed our mark on hydrogen in eight semiconductors, whose depths were 0.09 eV from measured ones on average (20% of the mean depth). In wide gaps hydrogen came out deep where a shallow state is also seen."}, "values": {"host_band_gap_eV": 5.71, "stable_charges": [1, -1], "transition_levels": [{"charges": "+1/-1", "above_valence_band_eV": 3.8, "below_conduction_band_eV": 1.91}]}}, "DD-RSH-CAM": {"method": {"name": "DD-RSH-CAM supercell at one k-point, with the atoms relaxed from where r²SCAN left them after a search in PBEsol, and corrected for its size, with r²SCAN's changes of energy in a larger supercell of 160 atoms", "program": "Our DFT code, after the semilocal runs in VASP 6.6.1, with our own scripts for the search, the relaxations and the size correction", "known_error": "As it's run here, 10 levels of interstitial hydrogen were 0.18 eV from measured ones on average, or 67% of their mean depth, and mostly too deep. We count that as a miss. The tests of the method as it's run here weren't blind: the calculation, and our rules for which values count, were refined after results on those cases had been seen, though nothing was fitted to them. With an earlier build of VASP, no larger supercell and the atoms held, a blind test passed our mark on hydrogen in eight semiconductors, whose depths were 0.13 eV from measured ones on average (29% of the mean depth). In wide gaps hydrogen came out deep where a shallow state is also seen."}, "values": {"host_band_gap_eV": 7.28, "stable_charges": [1, -1], "transition_levels": [{"charges": "+1/-1", "above_valence_band_eV": 4.7, "below_conduction_band_eV": 2.57}]}}}, "agreement": "The functionals r²SCAN, HSE06 and DD-RSH-CAM agree that this defect can turn positive (a donor level) or negative (an acceptor level), and that it is stable at a charge of +1 and −1. A level counts here however deep it is, and needn't dope the crystal. The one level that can be compared is (+1/−1): r²SCAN, HSE06 and DD-RSH-CAM put it 64%, 67% and 65% of the way up their gaps, and differ by 3% of the gap. These results aren't independent: the hybrids start from r²SCAN's structures and spins, or from each other's, and try no other charge, and r²SCAN takes HSE06's band edges.", "formation_energy_from_the_elements_in_mid_gap": {"about": "The guest comes from its element at 0 K, and any atom that it replaces returns to its own, so no compound limits their chemical potentials. The Fermi level is in the middle of HSE06's gap, and each method has its own lowest charge there. The elements have r²SCAN's structures and magnetic orders in each method, but for weak moments and moves worth under 0.05 eV, and any change that r²SCAN found in a larger supercell is added in each. Unless it's noted otherwise, the r²SCAN and rev-vdW-DF2 values are VASP's, shifted by our DFT code's difference from it on single points in r²SCAN. The HSE06 value comes from the same code and supercells as its levels, with no dispersion forces. The rev-vdW-DF2 value comes from single points in VASP on r²SCAN's structures and spins, at each charge within 0.5 eV of the lowest in r²SCAN. HSE06's and rev-vdW-DF2's formation energies haven't been checked against measurements.", "r²SCAN": {"program": "VASP, shifted towards our DFT code", "charge": 1, "energy_eV": 0.24}, "HSE06": {"program": "our DFT code", "charge": 1, "energy_eV": 0.08, "by_charge_with_fermi_level_at_valence_band_top_eV": {"+1": -2.78, "−1": 4.83}}, "rev-vdW-DF2": {"program": "VASP, shifted towards our DFT code", "charge": 1, "energy_eV": 0.35}, "agreement": {"on_the_sign": "too near zero to tell", "spread_eV": 0.27, "spread_as_percent_of_the_mean_size": 121}}, "explaining_quantities": {"about": "These are for the first supercell, and the charges that came out stable, except those whose energy is only an estimate. Each functional relaxes from the last one's structure, and stops once it's predicted to gain under 8 meV more (16 in r²SCAN, after its first step), so distances may be a few hundredths of an Å off its own minimum, or still the last one's. One k-point can split bonds that should be equal, by as much as 6% for a soft centre in a narrow gap, and so a splitting of that size doesn't show a real distortion. A guest's move off its site may be false too. Orbitals are Kohn–Sham ones at the supercell's one k-point, which misses the band edges, and count from that functional's own valence-band top with no correction for the cell's charge, so they aren't transition levels. The nearest atoms needn't all be bonded.", "host_band_edges_on_r²SCAN's_structure_with_the_mean_potentials_aligned": {"r²SCAN": {"valence_band_top_eV": 0.0, "conduction_band_bottom_eV": 4.45}, "HSE06": {"valence_band_top_eV": -0.68, "conduction_band_bottom_eV": 5.02}}, "host_static_permittivity_in_r²SCAN_principal_values": [15.6, 15.6, 15.6], "r²SCAN": {"moments_and_shares": "within VASP's atomic spheres", "by_charge": {"+1": {"nearest_atoms_Å": {"O": [1.01, 1.61], "Sc": [2.11, 2.54]}, "largest_move_of_a_host_atom_Å": 0.22, "the_cell's_moment_μB": 0, "highest_filled_orbital": {"eV": -0.09, "percent_on_the_guest": 0}, "lowest_empty_orbital": {"eV": 4.63, "percent_on_the_guest": 0}}, "-1": {"no_atom_moved_in_this_functional": true, "nearest_atoms_Å": {"Sc": [2.1, 2.11, 2.11, 2.22], "O": [2.33, 2.33, 2.33, 2.41, 2.41, 2.41]}, "largest_move_of_a_host_atom_Å": 0.19, "the_cell's_moment_μB": 0, "highest_filled_orbital": {"eV": 0.86, "percent_on_the_guest": 23}, "lowest_empty_orbital": {"eV": 4.73, "percent_on_the_guest": 0}}}}, "HSE06": {"moments_and_shares": "Hirshfeld's and Voronoi's, in our DFT code", "by_charge": {"+1": {"nearest_atoms_Å": {"O": [1.0, 1.65], "Sc": [2.13, 2.53]}, "largest_move_of_a_host_atom_Å": 0.23, "the_cell's_moment_μB": 0, "highest_filled_orbital": {"eV": -0.09, "percent_on_the_guest": 0}, "lowest_empty_orbital": {"eV": 5.91, "percent_on_the_guest": 0}}, "-1": {"nearest_atoms_Å": {"Sc": [2.1, 2.1, 2.1, 2.24], "O": [2.33, 2.33, 2.33, 2.42, 2.42, 2.42]}, "largest_move_of_a_host_atom_Å": 0.18, "the_cell's_moment_μB": 0, "highest_filled_orbital": {"eV": 1.0, "percent_on_the_guest": 39}, "lowest_empty_orbital": {"eV": 6.01, "percent_on_the_guest": 0}}}}, "DD-RSH-CAM": {"moments_and_shares": "Hirshfeld's and Voronoi's, in our DFT code", "by_charge": {"+1": {"nearest_atoms_Å": {"O": [0.97, 1.67], "Sc": [2.13, 2.52]}, "largest_move_of_a_host_atom_Å": 0.24, "the_cell's_moment_μB": 0, "highest_filled_orbital": {"eV": -0.1, "percent_on_the_guest": 0}, "lowest_empty_orbital": {"eV": 7.46, "percent_on_the_guest": 0}}, "-1": {"nearest_atoms_Å": {"Sc": [2.1, 2.1, 2.1, 2.26], "O": [2.33, 2.33, 2.33, 2.42, 2.42, 2.43]}, "largest_move_of_a_host_atom_Å": 0.17, "the_cell's_moment_μB": 0, "highest_filled_orbital": {"eV": 1.26, "percent_on_the_guest": 43}, "lowest_empty_orbital": {"eV": 7.58, "percent_on_the_guest": 0}}}}}, "structure": {"host": {"relaxed_in": "r²SCAN", "relaxed_by": "our DFT code", "cell": {"a": 9.834}, "sites": [["Sc", "8a", 0, 0, 0], ["Sc", "24d", 0.2859, 0, 0.25], ["O", "48e", 0.0955, 0.1415, 0.6312]], "starting_structure": "a measured one from the Crystallography Open Database"}, "defect_in_r²SCAN": {"supercell_vectors_Å": [[0.0, 0.0, -9.834], [0.0, 9.834, 0.0], [9.834, 0.0, 0.0]], "the_16_nearest_atoms_from_the_guest_by_charge_Å": {"+1": [["O", 0.65, -0.72, 0.31], ["O", -1.04, 1.17, 0.39], ["Sc", -0.2, 0.23, 2.09], ["Sc", -0.18, -2.35, -0.96], ["Sc", 2.36, -0.14, -0.96], ["O", 1.22, 1.36, -1.82], ["O", -1.55, -1.0, -1.82], ["Sc", -0.17, 2.67, -0.9], ["Sc", -2.65, 0.53, -0.9], ["O", 1.13, -1.33, -2.28], ["Sc", -0.17, 0.19, -3.01], ["O", -1.46, 1.7, -2.27], ["O", -1.47, -1.33, 2.66], ["O", 1.12, 1.73, 2.66], ["Sc", 1.97, -2.3, 1.61], ["O", 1.23, -0.98, 3.05]], "-1": [["Sc", 0.98, 1.36, -1.28], ["Sc", 1.36, -1.28, 0.98], ["Sc", -1.28, 0.98, 1.36], ["Sc", -1.28, -1.28, -1.28], ["O", 2.26, -0.08, -0.53], ["O", -0.09, -0.53, 2.27], ["O", -0.53, 2.27, -0.08], ["O", 0.03, -0.09, -2.41], ["O", -2.41, 0.03, -0.09], ["O", -0.09, -2.41, 0.03], ["O", 2.57, 0.02, 2.21], ["O", 2.21, 2.58, 0.03], ["O", 0.02, 2.21, 2.58], ["Sc", 3.54, 1.07, 0.7], ["Sc", 0.7, 3.55, 1.07], ["Sc", 1.06, 0.7, 3.55]]}}}, "notes": {"on all the methods": ["Charges from +1 to −1 were calculated, in a supercell of 80 atoms whose images lie 9.8 Å apart. There, at one mean-value k-point, away from Γ, VASP relaxed 39 defect structures with PBEsol, and then, with r²SCAN, the best at each charge that the defect held. A relaxation stops, often at its first step in the second functional, once it is predicted to gain under 4 meV more in the first or 8 meV in the second (16 after its first step), and that gain is counted. One that runs out of steps may have up to 50 meV left. The size correction (after Kumagai and Oba) uses a static permittivity of 15.6. Of the structures in PBEsol, 24 began from random places, at charges of +1 and −1, and four of these came to no usable end. Where PBEsol left other forms near the best there, the lowest few were relaxed in r²SCAN too. Last, two in PBEsol began from the best structure of a nearby charge. That stage found no clearly lower state that is counted.", "Only its likeliest places and some random ones were calculated, so a lower one may have been missed.", "Only the nearest neighbours are listed, so longer bonds may be left out.", "Every value leaves out spin–orbit coupling, which in r²SCAN hardly changes the host's gap.", "The host was relaxed with its symmetry kept. On a coarser k-mesh that both codes took, VASP's gap with the supercell's PAW files differs from our DFT code's in HSE06 by −0.010 eV (−0.2%), and in DD-RSH-CAM by +0.015 eV (+0.2%).", "DD-RSH-CAM's share of exact exchange comes from the electronic permittivity in r²SCAN, and wasn't made self-consistent. Fitted to the screening in the random-phase approximation on r²SCAN's bands, its inverse range is 1.45 Å⁻¹.", "The search can still miss a lower structure. In 91 settled defects of a random sample, twelve further random starting structures at each charge that they held lowered the least energy at some Fermi level by over 0.1 eV in 11, in r²SCAN's first supercell. The median of those falls was 0.4 eV (17% of the gap), and the largest 1.9 eV. Counting unstable charges too, 27 of 424 states fell by over 0.1 eV. This record's values include no such further random structures.", "To scale any error here, 0.1 eV is 1.8% of this crystal's gap in HSE06. The tests and other runs of ours that the methods' notes cite mostly used earlier builds of the programs."], "on r²SCAN": ["Aligned by the mean electrostatic potential, HSE06's valence-band top lies 0.68 eV below r²SCAN's, and its conduction-band bottom 0.57 eV above r²SCAN's, whose gap is 4.45 eV with the supercell's settings. Unless it is said below, a deep level stays put while those edges move, so its depth changes by that edge's shift.", "With r²SCAN, VASP also relaxed the states that are stable or nearly so in a larger supercell, of 160 atoms whose images lie 13.9 Å apart, and corrected them likewise. That changed their energies by 0.00 eV at +1, 0.00 eV at 0 and −0.03 eV at −1. The results include those changes, while the structures are the first cell's. Any other charge takes the change of the nearest one that was repeated. Counting from the valence-band top, the first cell alone gave (+1/−1) at 3.64 eV.", "The level (+1/−1) takes more than one electron at once (negative U), and there the charge 0 lies 1.41 eV higher.", "At a charge of +1, it has 1 O at 1.01 Å. At a charge of −1, it has 4 Sc at 2.10 to 2.22 Å and 6 O at 2.33 to 2.41 Å.", "With the Fermi level at the valence-band top, the formation energy is 3.13 eV at a charge of 0. By these runs that charge is never stable.", "H₂ is taken as no richer than at 1000 K and 1 bar, and all else is at 0 K. With the Fermi level less than 1.90 eV above the valence-band top, or less than 0.35 eV below the conduction-band bottom, its energy is below zero, so it would form until it had pushed the Fermi level back.", "HSE06 often makes so wide a gap too narrow, by a few tenths of an eV or, in the widest, by over 2 eV, so levels may lie further from one edge or both than is given, and one just inside the true gap may be missed. The edges' error also passes into the formation energies of charged states, and of those with a shallow or localised carrier.", "The chemical potentials rest on energies at 0 K in r²SCAN, by our DFT code, of the elements, the host and any competing phases, each relaxed within its symmetry and searched for lower magnetic states in small cells. Those phases were picked from lists of known and predicted crystals by earlier calculations and learned potentials' estimates, so one may have been missed. Unmeasured cells that seem to be only the host with a little of the guest weren't counted."], "on HSE06": ["Our DFT code then relaxed the perfect cell and four of the defect's structures in HSE06, on the same lattice. The perfect cell's atoms moved by up to 0.01 Å, which gained 0.01 eV, and the defect's structures were given the same moves beforehand. The valence-band top and the gap of 5.71 eV are HSE06's by our DFT code for the crystal's own cell, whose atoms were relaxed likewise, but on a k-mesh and with its symmetry kept. That widened the gap by 0.02 eV.", "At each structure's end our DFT code searched for a lower electronic state, with the net spin free. The atoms were held in that search, so it can miss a state that is lower only once they have moved. For the states that count it found none more than 0.03 eV lower.", "With r²SCAN, VASP also relaxed the states that are stable or nearly so in a larger supercell, of 160 atoms whose images lie 13.9 Å apart, and corrected them likewise. That changed their energies by 0.00 eV at +1, 0.00 eV at 0 and −0.03 eV at −1. HSE06 wasn't run in that cell, and its energies at those charges are given the same changes. Any other charge takes the change of the nearest one that was repeated.", "As the Fermi level rises through the gap, the defect's charge goes from +1 to −1. (+1/−1) lies 3.80 eV above the valence-band top and 1.91 eV below the conduction-band bottom. It takes more than one electron at once (negative U), and there the charge 0 lies 1.61 eV higher.", "Counting from the valence-band top, the study from r²SCAN's energies, in HSE06's gap of 5.69 eV on r²SCAN's structure, has (+1/−1) at 3.62 eV.", "At a charge of +1, it has 1 O at 1.00 Å. At a charge of −1, it has 4 Sc at 2.10 to 2.24 Å and 6 O at 2.33 to 2.42 Å.", "The defect's own relaxation in HSE06 gained 0.02 eV at +1, 0.01 eV at 0 and 0.00 eV at −1.", "From H₂ gas at 1000 K and 1 bar, whatever else that would form, H⁺ costs −2.07 eV with the Fermi level at the valence-band top.", "HSE06 often makes so wide a gap too narrow, by a few tenths of an eV or, in the widest, by over 2 eV, so levels may lie further from one edge or both than is given, and one just inside the true gap may be missed."], "on DD-RSH-CAM": ["Our DFT code then relaxed the perfect cell and four of the defect's structures in DD-RSH-CAM, on the same lattice. The perfect cell's atoms moved by up to 0.01 Å, which gained 0.05 eV, and the defect's structures were given the same moves beforehand. The valence-band top and the gap of 7.28 eV are DD-RSH-CAM's by our DFT code for the crystal's own cell, whose atoms were relaxed likewise, but on a k-mesh and with its symmetry kept. That widened the gap by 0.05 eV. DD-RSH-CAM's share of exact exchange falls from 100% at short range to 24% at long range, which is the inverse of the crystal's electronic permittivity, and is half way between at 0.3 Å.", "At each structure's end our DFT code searched for a lower electronic state, with the net spin free. The atoms were held in that search, so it can miss a state that is lower only once they have moved. For the states that count it found none more than 0.03 eV lower.", "With r²SCAN, VASP also relaxed the states that are stable or nearly so in a larger supercell, of 160 atoms whose images lie 13.9 Å apart, and corrected them likewise. That changed their energies by 0.00 eV at +1, 0.00 eV at 0 and −0.03 eV at −1. DD-RSH-CAM wasn't run in that cell, and its energies at those charges are given the same changes. Any other charge takes the change of the nearest one that was repeated.", "As the Fermi level rises through the gap, the defect's charge goes from +1 to −1. (+1/−1) lies 4.70 eV above the valence-band top and 2.57 eV below the conduction-band bottom. It takes more than one electron at once (negative U), and there the charge 0 lies 1.70 eV higher.", "Counting from the valence-band top, the study from r²SCAN's energies, in HSE06's gap of 5.7 eV, has (+1/−1) at 3.62 eV. That puts (+1/−1) 2.07 eV below HSE06's conduction-band bottom.", "At a charge of +1, it has 1 O at 0.97 Å. At a charge of −1, it has 4 Sc at 2.10 to 2.26 Å and 6 O at 2.33 to 2.43 Å.", "The defect's own relaxation in DD-RSH-CAM gained 0.05 eV at +1, 0.02 eV at 0 and 0.01 eV at −1.", "From H₂ gas at 1000 K and 1 bar, whatever else that would form, H⁺ costs −3.03 eV with the Fermi level at the valence-band top.", "In our tests on oxides of Zn, Cd or main-group metals, DD-RSH-CAM's gap was usually wider than the measured one, in nine of them by 0.7 eV on average. So this gap may be too wide, and levels may lie nearer one edge or both than is given."]}, "run_times": ["HSE06 single point, with a search for lower states, in our DFT code (80 atoms): 1,130 s on 8 vCPUs (Intel Xeon).", "HSE06 relaxation, with a search for lower states, in our DFT code, 5 runs (80 to 81 atoms): 570 to 3,219 s each on 8 vCPUs (Intel Xeon).", "HSE06 band edges of the host in our DFT code (40 atoms): 44 s on 16 vCPUs (AMD EPYC).", "HSE06 relaxation of the host's own cell in our DFT code (40 atoms): 368 s on 8 vCPUs (Intel Xeon).", "HSE06 band edges of the host in our DFT code (40 atoms): 79 s on 8 vCPUs (AMD EPYC).", "DD-RSH-CAM single point, with a search for lower states, in our DFT code (80 atoms): 582 s on 8 vCPUs (AMD EPYC).", "DD-RSH-CAM relaxation, with a search for lower states, in our DFT code, 5 runs (80 to 81 atoms): 538 to 6,265 s each on 8 vCPUs (AMD EPYC, Intel Xeon).", "DD-RSH-CAM band edges of the host in our DFT code, 2 runs (40 atoms): 67 to 193 s each on 16 vCPUs (AMD EPYC, Intel Xeon).", "DD-RSH-CAM relaxation of the host's own cell in our DFT code (40 atoms): 847 s on 8 vCPUs (Intel Xeon).", "HSE06 single point of a reference in our DFT code (2 atoms): 5 s on 8 vCPUs (AMD EPYC).", "DD-RSH-CAM single point of a reference in our DFT code (2 atoms): 7 s on 8 vCPUs (Intel Xeon).", "r²SCAN single point, with a search for lower states, in our DFT code, 3 runs (80 to 81 atoms): 51 to 125 s each on 8 vCPUs (AMD EPYC, Intel Xeon).", "r²SCAN single point of a reference in our DFT code (2 atoms): 4 s on 8 vCPUs (AMD EPYC)."]}